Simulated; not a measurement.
{"subject": "Segregation of C in place of Si, at charge 0, to the Σ3 (111)[1-10] symmetric tilt boundary of Si (diamond)", "series": ["Guests in place of Si at the Σ3 (111)[1-10] symmetric tilt boundary of Si (diamond), in which the guest or its charge changes", "C in place of Si, at charge 0, at the grain boundaries of Si (diamond), in which the boundary changes"], "method": "Plane-wave PAW r²SCAN, at a cutoff of 390 eV, with no spin–orbit coupling, zero-point energy or entropy. The periodic cell has 180 sites and one guest for every 1.16 nm² of the boundary, 11.5 Å from its images. Its size is fixed, and its second boundary is 15.7 Å away. The learned potential PET-MAD proposed forms at the boundary from 14 starts. r²SCAN relaxed 2 of those forms, mostly the likeliest to be lowest, and then 6 distortions of its lowest. The perfect crystal, in a cell of 216 sites, was searched likewise. Throughout, the perfect crystal included, the guest replaces one Si atom. It may prefer another sort of site, which isn't compared here. A guest beside a vacancy wasn't tried, and a large one may lie lower there. Relaxations ran to 0.015 eV/Å, looser than the program's default, on 4 k-points with a Gaussian smearing of 0.01 eV. Each energy is a single point, with a search for lower electronic states, extrapolated to no smearing. The other cells' meshes are about as dense. The other methods are such single points on r²SCAN's lowest structures, scaled to their own volume of Si: HSE06 (390 eV, lengths × 0.999), DD-PBE0 (390 eV, lengths × 1.0024) and PBEsol (390 eV, lengths × 0.9978). DD-PBE0 is the dielectric-dependent hybrid, with 8.5% of exact exchange, from r²SCAN's ε∞ of the crystal. The hybrids' search is the program's lighter one, without its test of stability. Levels are one-electron energies, averaged over the k-points and counted from the perfect crystal's valence edge in the same method. Up to four near the gap are listed, if they lie in it or have a fifth of their weight near the guest. Neighbours are an element's atoms up to 1.25 times as far as its nearest. A segregation energy is a form's energy less that of the guest's lowest form in the perfect crystal, so a negative one means that the boundary binds it. Whether the guest would dissolve or precipitate isn't tested.", "known_errors": "In our tests on 11 cases in semiconductors, twice the area moved the lowest segregation energy by 0.02 eV on average (5% of the mean size, and at most 0.15 eV). Harder searches on other potentials found a form over 0.05 eV lower, in the bulk or at the boundary, in none of 20 random cases.", "lab_check": "Too few measurements could be compared to pass or fail our segregation energies in semiconductors. The mean error of r²SCAN was 0.62 eV for 3 enthalpies in polycrystalline Si (52% of their size, with all of ours too weakly bound). The median of three of our higher-energy boundaries stood for a polycrystal.", "clean_boundary": {"method": "r²SCAN", "crystal": "diamond", "sigma": 3, "disorientation_deg": 60.0, "energy_J_m2": 0.018, "excess_volume_A": 0.02, "roomiest_hole_radius_A": 2.52, "roomiest_hole_radius_in_the_bulk_A": 2.36, "repeat_in_coincidence_cells": 1, "found_by": "A search of 1,403 trials on interatomic potentials, ranked by the learned PET-MAD, varied the grains' slide, the boundary's number of atoms and its repeat, at the crystal's composition. r²SCAN relaxed the lowest candidates, and this is the lowest of those that ended soundly, or the simplest that ties with it."}, "gap_of_the_perfect_crystal_eV": {"r²SCAN": 0.77, "HSE06": 1.14, "DD-PBE0": 0.99, "PBEsol": 0.47}, "in_the_perfect_crystal": [{"form": "in place of Si", "r²SCAN": {"site_without_the_guest": {"neighbours": "4 Si at a mean 2.36 Å", "Voronoi_volume_A3": 20.2}, "guest_to_neighbours_A": {"Si": [2.01, 2.01, 2.02, 2.02]}, "guest_Voronoi_volume_A3": 13.6, "largest_move_of_the_host_A": 0.34, "guest_Bader_charge_e": -2.48, "levels": []}, "HSE06": {"levels": []}}], "at_the_boundary": [{"form": "in place of Si, 2.0 Å from the plane (the tightest site)", "such_places_per_nm2": 15.58, "r²SCAN": {"site_without_the_guest": {"neighbours": "4 Si at a mean 2.36 Å", "Voronoi_volume_A3": 20.0}, "guest_to_neighbours_A": {"Si": [2.01, 2.04, 2.04, 2.04]}, "guest_Voronoi_volume_A3": 13.7, "largest_move_of_the_host_A": 0.35, "guest_Bader_charge_e": -2.44, "levels": [], "segregation_energy_eV": 0.16}, "HSE06": {"levels": []}}, {"form": "in place of Si, 1.2 Å from the plane (the roomiest site)", "such_places_per_nm2": 15.58, "r²SCAN": {"site_without_the_guest": {"neighbours": "4 Si at a mean 2.37 Å", "Voronoi_volume_A3": 20.5}, "guest_to_neighbours_A": {"Si": [2.03, 2.03, 2.03, 2.03]}, "guest_Voronoi_volume_A3": 13.9, "largest_move_of_the_host_A": 0.36, "guest_Bader_charge_e": -2.43, "levels": []}}], "lowest_form": {"segregation_energy_eV": {"r²SCAN": 0.16, "HSE06": 0.17, "DD-PBE0": 0.16, "PBEsol": 0.17}, "agreement": "The methods agree on the sign. In r²SCAN, HSE06, DD-PBE0 and PBEsol the guest prefers the bulk. They span 0.01 eV, or 6% of the largest."}, "structure": {"about": "The lowest form at the boundary, relaxed in r²SCAN, in Å, from the guest outwards. The boundary is normal to z.", "cell": [[11.549, 0.0, 0.0], [5.774, 10.002, 0.0], [0.0, 0.0, 31.471]], "atoms": "C 0.00 0.00 0.00; Si 0.00 0.00 -2.01; Si -1.66 -0.96 0.67; Si 0.00 1.92 0.67; Si 1.66 -0.96 0.67; Si -1.88 1.08 -3.04; Si 0.00 -2.17 -3.04; Si 1.88 1.08 -3.04; Si 1.88 -1.08 3.08; Si 0.00 2.17 3.08; Si -1.88 -1.08 3.08; Si 1.89 3.28 0.00; Si -1.89 3.28 0.00; Si 3.78 0.00 0.00; Si -3.78 0.00 0.00; Si 1.89 -3.28 0.00; Si -1.89 -3.28 0.00; Si 0.00 0.00 3.98; Si -3.85 0.00 -2.35; Si -1.92 -3.34 -2.35; Si -1.93 3.33 -2.35; Si 1.92 -3.34 -2.35; Si 3.85 0.00 -2.35; Si 1.93 3.33 -2.35; Si -3.85 2.22 0.76; Si 0.00 -4.45 0.76; Si 3.85 2.22 0.76; Si -3.85 -2.22 -3.13; Si 0.00 4.44 -3.13; Si 3.85 -2.22 -3.13; Si 0.00 -4.45 3.14; Si 3.85 2.22 3.14; Si -3.85 2.22 3.14; Si 3.83 -0.01 3.90; Si 1.92 -3.31 3.90; Si 1.91 3.32 3.90; Si -1.92 -3.31 3.90; Si -1.91 3.32 3.90; Si -3.83 -0.01 3.90; Si -1.89 1.09 -5.42; Si 0.00 -2.19 -5.42; Si 1.90 1.09 -5.42; Si -5.77 -1.12 0.78; Si -3.85 -4.44 0.78; Si 0.00 0.00 6.32; Si -1.92 -1.11 -6.26; Si 1.92 -1.11 -6.26; Si 0.00 2.22 -6.26; Si 5.77 1.11 -3.13; Si 3.85 4.45 -3.13; Si 5.77 3.33 -0.02; Si -5.77 -3.33 -0.01; Si -3.85 -4.44 3.15; Si -5.77 -1.11 3.15; Si -3.85 -2.22 -5.49; Si 0.00 4.44 -5.49; Si 3.85 -2.22 -5.49; Si -5.77 -3.33 -2.36; Si 5.77 3.33 -2.37; Si 1.92 -3.32 6.27; Si 3.84 0.00 6.27; Si 1.91 3.33 6.27; Si -1.92 -3.32 6.27; Si -1.92 3.33 6.27; Si -3.84 0.00 6.27; Si 0.00 -2.23 7.08; Si 1.93 1.11 7.08; Si -1.93 1.11 7.08; Si -3.83 2.21 -6.24; Si 0.00 -4.42 -6.23; Si 3.83 2.21 -6.23; Si 5.77 3.33 3.93; Si -5.77 -3.33 3.94; Si 3.85 4.45 -5.49; Si 5.78 1.11 -5.49; Si 3.85 -2.22 7.07; Si 0.00 4.44 7.07; Si -3.85 -2.22 7.07; Si -5.77 -1.11 -6.28; Si -3.85 -4.44 -6.28; Si -1.92 -1.11 -8.62; Si 0.00 2.22 -8.62; Si 1.92 -1.11 -8.62; Si -7.70 -4.44 0.78; Si 5.77 3.33 6.28; Si -5.77 -3.33 6.29; Si 5.77 1.10 7.05; Si 3.84 4.45 7.05; Si 0.00 0.00 -9.42; Si 7.70 4.45 -3.13; Si -7.70 -4.44 3.15; Si -3.84 2.22 -8.60; Si 0.00 -4.43 -8.60; Si 3.84 2.22 -8.60; Si 0.00 -2.23 9.44; Si 1.93 1.11 9.44; Si -1.93 1.11 9.44; Si -1.92 -3.33 -9.41; Si -3.85 0.00 -9.41; Si -1.92 3.33 -9.41; Si 1.92 -3.33 -9.41; Si 1.92 3.33 -9.41; Si 3.85 0.00 -9.41; Si 3.85 -2.22 9.43; Si -3.85 -2.22 9.43; Si 0.00 4.44 9.43; Si -3.85 -4.44 -8.63; Si -5.77 -1.11 -8.63; Si 7.70 4.45 -5.49; Si 1.92 -1.11 10.23; Si -1.93 -1.11 10.23; Si 0.00 2.22 10.23; Si -7.70 -4.44 -6.28; Si 5.77 1.11 9.42; Si 3.85 4.45 9.42; Si 0.00 -4.45 10.22; Si 3.85 2.23 10.22; Si -3.85 2.23 10.22; Si 7.71 4.45 7.05; Si 5.78 3.33 -9.37; Si -5.77 -3.33 -9.42; Si 0.00 0.00 -11.78; Si -3.85 -4.44 10.22; Si -5.77 -1.11 10.22; Si -1.92 -3.33 -11.77; Si -3.85 0.00 -11.77; Si 1.92 -3.33 -11.77; Si -1.92 3.33 -11.77; Si 3.85 0.00 -11.77; Si 1.93 3.33 -11.77; Si -7.70 -4.44 -8.63; Si 0.00 -2.22 -12.57; Si -1.92 1.11 -12.57; Si 1.93 1.11 -12.57; Si -1.92 -1.11 12.59; Si 1.93 -1.11 12.59; Si 0.00 2.22 12.59; Si 7.70 4.45 9.42; Si -3.85 -2.22 -12.57; Si 3.85 -2.22 -12.57; Si 0.00 4.44 -12.57; Si 0.00 -4.45 12.58; Si -3.85 2.22 12.58; Si 3.85 2.23 12.58; Si 0.00 0.00 13.37; Si 5.78 3.33 -11.75; Si -5.77 -3.33 -11.78; Si -7.70 -4.44 10.22; Si 5.78 1.11 -12.56; Si 3.85 4.44 -12.56; Si -3.85 -4.44 12.58; Si -5.77 -1.11 12.58; Si -1.92 -3.34 13.37; Si 1.92 -3.34 13.37; Si -3.85 0.00 13.37; Si -1.93 3.33 13.37; Si 3.85 0.00 13.37; Si 1.93 3.34 13.37; Si -5.77 -3.33 13.37; Si 5.77 3.33 13.38; Si 0.00 -2.22 -14.95; Si -1.92 1.11 -14.95; Si 1.93 1.11 -14.95; Si 7.70 4.44 -12.56; Si -7.70 -4.44 12.58; Si -3.85 -2.22 -14.95; Si 3.85 -2.22 -14.95; Si 0.00 4.44 -14.95; Si 0.00 0.00 15.73; Si 5.78 1.11 -14.94; Si 3.85 4.44 -14.94; Si -1.92 -3.34 15.73; Si -3.85 0.00 15.73; Si -1.93 3.33 15.73; Si 1.92 -3.34 15.73; Si 1.93 3.33 15.73; Si 3.85 0.00 15.73; Si -5.77 -3.33 15.73; Si 5.78 3.33 -15.73; Si 7.70 4.44 -14.94"}, "run_times": ["relaxations with the learned potential PET-MAD, which propose the guest's sites, 2 runs (180 to 216 atoms): 55 to 68 s each on 16 vCPUs (Intel Xeon).", "r²SCAN relaxation, 15 runs (180 to 216 atoms): 70 to 699 s each on 8 vCPUs (AMD EPYC, Intel Xeon).", "r²SCAN single point, with a search for lower electronic states, in the DFT code (216 atoms): 13 s on one H200.", "r²SCAN single point, with a search for lower electronic states, in the DFT code (216 atoms): 219 s on 16 vCPUs (AMD EPYC).", "r²SCAN band edges of the perfect crystal (2 atoms): 3 s on 16 vCPUs (AMD EPYC).", "HSE06 stresses of the perfect crystal, for its lattice, in the DFT code (2 atoms): 7 s on 16 vCPUs (AMD EPYC).", "HSE06 single point, with a search for lower electronic states, in the DFT code, 4 runs (180 to 216 atoms): 33 to 43 s each on one H100.", "HSE06 band edges of the perfect crystal (2 atoms): 5 s on 16 vCPUs (AMD EPYC).", "r²SCAN electronic permittivity of the perfect crystal (2 atoms): 3 s on 16 vCPUs (AMD EPYC).", "DD-PBE0 stresses of the perfect crystal, for its lattice, in the DFT code (2 atoms): 12 s on 16 vCPUs (AMD EPYC).", "DD-PBE0 single point, with a search for lower electronic states, in the DFT code, 4 runs (180 to 216 atoms): 29 to 39 s each on one H100.", "DD-PBE0 band edges of the perfect crystal (2 atoms): 5 s on 16 vCPUs (AMD EPYC).", "PBEsol stresses of the perfect crystal, for its lattice, in the DFT code (2 atoms): 3 s on 16 vCPUs (AMD EPYC).", "PBEsol single point, with a search for lower electronic states, in the DFT code, 2 runs (216 atoms): 219 to 236 s each on 16 vCPUs (AMD EPYC 9755, Intel Xeon 6975P-C).", "PBEsol band edges of the perfect crystal (2 atoms): 4 s on 16 vCPUs (AMD EPYC).", "r²SCAN single point, with a search for lower electronic states, in the DFT code, 3 runs (180 atoms): 454 to 1,715 s each on 8 vCPUs (AMD EPYC, AMD EPYC 9755, Intel Xeon).", "PBEsol single point, with a search for lower electronic states, in the DFT code, 2 runs (180 atoms): 364 to 404 s each on 8 vCPUs (AMD EPYC 9755, Intel Xeon 6975P-C)."]}